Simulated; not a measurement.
{"formula": "Sn4Te5", "space_group": "P-3m1", "property": "surface energy and work function", "of": {"face": "(1 0 -1 0)", "terminations": ["Sn2Te, with SnTe2 at 1.25 Å beneath it as cut", "SnTe2, with SnTe2 at 1.25 Å beneath it as cut"]}, "method": {"name": "r²SCAN+rVV10 on a slab", "program": "dft", "known_error": "In our r²SCAN tests, work functions were 0.2 eV too low on average and up to 0.7 (37 faces of 16 crystals), and five elements' mean surface energies within 21% of measurement; compounds' are untested."}, "notes": ["The surface stress is rough: in our test on one face of a metal, it went from 0.8 to 1.9 N/m with the mesh and the thickness.", "Layers, chains or molecules can stay where the learned potential left them, with forces under the limit, so the outer atoms' moves are unsure.", "The cut breaks 14.4 Sn–Te (2.96 to 3.27 Å) bonds per nm², for the two new faces together.", "The slab's two sides differ, so its energy and stress are their means, and any pair of numbers is in the order of the terminations.", "The slab is bare and stoichiometric. A learned potential (PET-OMat) chose its cut and starting positions, from which r²SCAN+rVV10 relaxed it, with its middle held. A reconstruction may have been missed, and no other thickness was tried.", "The values leave out spin–orbit coupling."], "caution": "Some of these results are doubtful; see the notes after them.", "values": {"mean_surface_energy_J_per_m2": 0.49, "work_function_eV": [4.59, 4.75], "mean_tensile_surface_stress_averaged_over_directions_N_per_m": 0.3, "outer_atoms_move_out_from_slab_middle_A": [{"Sn": -0.15, "Te": 0.08}, {"Sn": -0.09, "Te": {"least": -0.76, "greatest": 0.18}}]}, "structure": {"cell": {"a": 4.335, "c": 17.593}, "sites": [["Sn", "2c", 0, 0, 0.3256], ["Sn", "2d", "1/3", "2/3", 0.1074], ["Te", "1a", 0, 0, 0], ["Te", "2d", "1/3", "2/3", 0.4159], ["Te", "2d", "1/3", "2/3", 0.794]], "relaxed_in": "r²SCAN+rVV10", "starting_structure": "a guess, made by putting other elements into another crystal's structure, and relaxing or resizing it with learned potentials", "slab": {"atoms": 27, "thickness_A": 11.3, "surface_cell": {"a": 4.33, "b": 17.59, "gamma": 90.0}}}, "ground_state": {"method": "r²SCAN+rVV10", "program": "dft", "energy_above_hull_meV_per_atom": 0, "magnetic_order": "none"}, "notes_on_the_results": {"notes": ["Relaxing forms new Te–Te bonds of 2.95 Å.", "It moves Te atoms by up to 2.3 Å, so the values are of a face that has rearranged, and may no longer end as it was cut.", "Another cut of this face gives 0.48 J/m²."]}, "run_times": {"this_property": ["The learned potential PET-OMat, first guess at the structure, which DFT may not use (9 atoms): 7 s on 4 vCPUs (AMD EPYC).", "The learned potential PET-OMat, screening and relaxations of candidate slabs, 3 runs (at most 112 atoms): from 62 s (1 face) to 4.5 min (14 faces) on 16 vCPUs, summing to 7.3 min.", "r²SCAN+rVV10 relaxation in a fixed cell, 5 runs (cell with vacuum): from 6 s (9 atoms, 81 k-points, 6 steps) to 1.7 min (27 atoms, 27 k-points, 7 steps) on 16 vCPUs, summing to 5.0 min.", "r²SCAN+rVV10 single point (9 atoms, 169 k-points, cell with vacuum): 29 s on 4 vCPUs (Intel Xeon).", "r²SCAN+rVV10 single point, 8 runs: from 15 s (9 atoms, 676 k-points) to 3.9 min (54 atoms, 26 k-points, cell with vacuum) on 16 vCPUs, summing to 10 min.", "Together these used 6.0 vCPU-hours.", "These runs were for 5 cuts of its faces together."]}}